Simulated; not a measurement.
{"formula": "Cr2ZrSbO8", "space_group": "Cmmm", "property": "magnetic moments under pressure", "method": {"name": "r²SCAN+U (U = 1 eV on Cr), from cells of slightly less and more volume with the shape and atoms relaxed, at 0 K", "program": "dft", "known_error": "In our tests of r²SCAN on three strongly magnetic metals, the net moment's fall with pressure was within 12% of the measured one in two of them, but three times too small in YFe₂, and in 29 crystals whose d ln m/d ln V was 1 or more, another meta-GGA found no magnetic order in half, and typically differed by a factor of two in the rest."}, "notes": ["The values leave out spin–orbit coupling.", "The remaining notes are on the crystal's structure and ground state.", "r²SCAN+U can choose the wrong magnetic order, or give one to a crystal that really has none."], "caution": "The crystal's structure or ground state is in some doubt; see the notes after the results.", "values": {"log_moment_slope_with_log_volume": 0.63, "hydrostatic_bulk_modulus_GPa": 216}, "structure": {"cell": {"a": 6.519, "b": 6.518, "c": 6.215}, "sites": [["Cr", "4k", 0, 0, 0.25], ["Zr", "2b", 0.5, 0, 0], ["Sb", "2c", 0.5, 0, 0.5], ["O", "4g", 0.1821, 0, 0], ["O", "4h", 0.1932, 0, 0.5], ["O", "8n", 0, 0.2993, 0.2608]], "relaxed_in": "r²SCAN+U (U = 1 eV on Cr)", "starting_structure": "a calculated one from the Alexandria database"}, "ground_state": {"method": "r²SCAN+U", "program": "dft", "energy_above_hull_meV_per_atom": 90, "magnetic_order": "ferromagnetic"}, "notes_on_the_results": {"notes": ["With 2% less and more volume (steps of 0.02 in ln V), and the shape and atoms relaxed, in the same magnetic order, the pressure changes by +4.53 and −4.10 GPa, which is a bulk modulus of 216 GPa. Each 1% of volume changes a by 0.38%, b by 0.41% and c by 0.21%.", "The integral of the spin density's size, which is 0.50 μB per atom, changes by −1.23% when squeezed and by +1.30% when stretched, so d ln m/d ln V is 0.63. The net moment doesn't change.", "The remaining notes are on the crystal's structure and ground state.", "The ground state's Fermi level lies about 0.6 eV below a gap of about 1.3 eV, with 1 hole between them for every 12 atoms.", "The crystal comes out as a metal with its U, which suits insulators: a U favours moments, and an order of charges or orbitals that would open a gap can be missed."]}, "run_times": {"this_property": ["r²SCAN+U relaxation in a fixed cell, 6 runs (12 atoms, 640 k-points, spin-polarised): from 36 s to 60 s (both of those: 4 steps) on 16 vCPUs (Intel Xeon), summing to 4.4 min."]}}